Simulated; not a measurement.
{"formula": "Rb2NiSnBr6", "space_group": "Fm-3m", "property": "band gap", "method": {"name": "HSE06, without phonons or spin–orbit coupling, but for the values that name the coupling", "program": "dft", "known_error": "In our tests on 44 magnetic insulators of 3d metals, HSE06 missed the measured gap, mostly an edge of absorption, by 0.7 eV on average, and was usually too wide."}, "notes": ["Whether the gap is direct is judged in the zone of the magnetic cell, which is twice as large as the crystal's primitive cell and folds its bands.", "That is with the moments along c, and is only an estimate, since a magnet's band edges may be other states in the two methods.", "The remaining notes are on the crystal's structure and ground state.", "r²SCAN+U+rVV10 can choose the wrong magnetic order, or give one to a crystal that really has none."], "structure": {"cell": {"a": 10.849}, "sites": [["Rb", "8c", 0.25, 0.25, 0.25], ["Ni", "4a", 0, 0, 0], ["Sn", "4b", 0.5, 0.5, 0.5], ["Br", "24e", 0.2353, 0, 0]], "relaxed_in": "r²SCAN+U+rVV10 (U = 2.4 eV on Ni)", "starting_structure": "a calculated one from the Open Quantum Materials Database"}, "values": {"band_gap_eV": 2.0, "gap_type": "indirect", "least_direct_gap_eV": 2.13, "band_gap_with_spin_orbit_eV": 1.97, "sizes_of_the_largest_moments_within_atomic_spheres_μB": {"Ni": 1.58}}, "ground_state": {"method": "r²SCAN+U+rVV10", "program": "dft", "energy_above_hull_meV_per_atom": 49, "band_gap_eV": 1.42, "band_gap_with_spin_orbit_eV": 1.39, "magnetic_order": "antiferromagnetic"}, "notes_on_the_results": {"notes": ["The gap with spin–orbit coupling is HSE06's, less the 0.03 eV that the coupling takes from the gap in r²SCAN+U+rVV10 on this structure."]}, "run_times": {"this_property": ["HSE06 single point with band energies (20 atoms, 16 k-points, bands at 4 k-points, spin-polarised): 65 s on 16 vCPUs (Intel Xeon)."]}}